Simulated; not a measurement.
{"formula": "SrIn3", "space_group": "P6_3/mmc", "property": "electric field gradients and quadrupole couplings", "method": {"name": "r²SCAN", "program": "dft", "known_error": "In our tests on 74 crystals, 83 quadrupole couplings of various elements lay typically 10% from the measured ones, and within 25% four times in five, though small ones can be far off."}, "notes": ["The gradients are for atoms at rest. Vzz is the tensor's principal value of largest size. A coupling is the size of eQVzz/h, for the isotope's tabulated quadrupole moment Q (Stone, IAEA, INDC(NDS)-0833, 2021).", "Spin–orbit coupling is left out, which can move the gradients at and beside In. In our tests it moved some heavy elements' by next to nothing, and Bi's in Bi₂Se₃ by over half.", "The remaining notes are on the crystal's structure and ground state.", "A real form can lie above another if it is made at high pressure or temperature. DFT can also misrank two forms, as r²SCAN puts rutile above anatase, and hcp Co above bcc."], "caution": "Some of these results are doubtful; see the notes after them.", "structure": {"cell": {"a": 7.264, "c": 5.065}, "sites": [["Sr", "2c", "1/3", "2/3", 0.25], ["In", "6h", 0.8518, 0.7036, 0.25]], "relaxed_in": "r²SCAN", "starting_structure": "a calculated one from the Materials Project"}, "values": {"sites": {"Sr": {"Vzz_1e21_V_per_m2": -0.47, "asymmetry": 0.0, "isotope": "87Sr", "quadrupole_coupling_size_MHz": 3.47, "highest_NQR_line_MHz": 0.578}, "In": {"Vzz_1e21_V_per_m2": 2.49, "asymmetry": 0.64, "Vzz_axis": "at right angles to c", "isotope": "115In", "quadrupole_coupling_size_MHz": 46.5, "highest_NQR_line_MHz": 7.49}}}, "ground_state": {"method": "r²SCAN", "program": "dft", "energy_above_hull_meV_per_atom": 57, "magnetic_order": "none"}, "notes_on_the_results": {"notes": ["By Löwdin's projections, In's p orbital along the axis of Vzz holds 0.63 electrons, and the two across it 0.65 each on average. These counts move charge from anions to cations, so they compare only between sites with like neighbours, and to about 0.03 electron. In our tests an imbalance of under 0.2 electron followed the gradient poorly.", "At Sr, a coarser mesh of k-points may change the gradient by up to a quarter, or by 0.04 × 10²¹ V/m² where it is small.", "The remaining notes are on the crystal's structure and ground state.", "Another structure of this formula, one from Alexandria in space group Cmcm, lies 19 meV per atom below the crystal."]}, "run_times": {"this_property": ["r²SCAN single point with electric field gradients (8 atoms, 2,304 k-points): 10 s on 16 vCPUs (Intel Xeon).", "r²SCAN single point with electric field gradients (8 atoms, 1,053 k-points): 17 s on 4 vCPUs (AMD EPYC).", "r²SCAN single point (8 atoms, 490 k-points): 14 s on 4 vCPUs (AMD EPYC).", "Together these used 4.7 vCPU-minutes."]}}